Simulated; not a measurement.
{"formula": "Al2S3", "space_group": "Cmc2_1", "property": "band gap under pressure", "method": {"name": "r²SCAN+rVV10, from cells of slightly less and more volume with the shape and atoms relaxed, at 0 K", "program": "dft", "known_error": "In our tests of r²SCAN on nine mostly stiff crystals without moments, the gap's dE/d ln V was on average 1.0 eV from the measured one and its dE/dP 7 meV per GPa, though a soft crystal's error per GPa can be many times that."}, "notes": ["Its molecules, chains or layers are only weakly bound to one another, so the modulus, and any slope per GPa, is rough.", "The remaining notes are on the crystal's structure and ground state.", "The gap in r²SCAN+rVV10 is typically 20 to 30% too narrow, by our tests."], "caution": "Some of these results are doubtful; see the notes after them.", "structure": {"cell": {"a": 3.592, "b": 18.601, "c": 5.858}, "sites": [["Al", "4a", 0, 0.1184, 0], ["Al", "4a", 0, 0.33, 0.0665], ["S", "4a", 0, 0.1134, 0.3766], ["S", "4a", 0, 0.2251, 0.8042], ["S", "4a", 0, 0.4322, 0.3374]], "relaxed_in": "r²SCAN+rVV10", "starting_structure": "a calculated one from the Alexandria database"}, "values": {"gap_slope_with_pressure_meV_per_GPa": -126, "gap_slope_with_log_volume_eV": 4.46, "least_direct_gap_slope_with_log_volume_eV": null, "hydrostatic_bulk_modulus_GPa": 35.3}, "ground_state": {"method": "r²SCAN+rVV10", "program": "dft", "energy_above_hull_meV_per_atom": 15, "band_gap_eV": 3.09, "magnetic_order": "none"}, "notes_on_the_results": {"notes": ["With 2% less and more volume (steps of 0.02 in ln V), and the shape and atoms relaxed, the pressure changes by +0.81 and −0.60 GPa, which is a bulk modulus of 35.3 GPa. Each 1% of volume changes a by 0.10%, b by 0.77% and c by 0.13%.", "The r²SCAN+rVV10 gap changes by −93 meV when squeezed and by +86 meV when stretched, so dE/d ln V is 4.46 eV and dE/dP is −126.4 meV per GPa.", "The least direct gap changes by −58 meV when squeezed and by +50 meV when stretched. Those make no single slope. The squeezed side alone gives a dE/d ln V of 2.92 eV and the stretched side 2.51, and neither counts as a result.", "The remaining notes are on the crystal's structure and ground state.", "The crystal lies 15 meV per atom above another structure of this formula, one from the Materials Project in space group I4_1/amd."]}, "run_times": {"this_property": ["r²SCAN+rVV10 relaxation in a fixed cell, 6 runs (10 atoms, 240 k-points): from 10 s (1 step) to 30 s (4 steps) on 16 vCPUs (Intel Xeon), summing to 1.8 min.", "r²SCAN+rVV10 single point with band energies, 2 runs (10 atoms, 60 k-points, bands at 67 k-points): 20 to 21 s each on 4 vCPUs (Intel Xeon).", "r²SCAN+rVV10 single point with band energies (10 atoms, 60 k-points, bands at 67 k-points): 8 s on 16 vCPUs (Intel Xeon).", "Together these used 33 vCPU-minutes."]}}